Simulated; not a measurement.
{"step": "NH3* → NH2* + H*", "covered_by": "(MeCp)*, 3 in the cell, or 1.9 a nm²", "abbreviations": {"MeCp": "methylcyclopentadienyl, C6H7"}, "face": "Ru(0001)", "about": "Part of a network of reactions for the thermal atomic layer deposition of Ru on itself. The slab was cut from the crystal at rev-vdW-DF2's lattice (a = 2.711, c = 4.276 Å), and is 6.4 Å thick, with its lowest 50% of atoms held. In rev-vdW-DF2's tests of this slab with Cl, CO and an adatom, a finer k-mesh than the energies' moved an energy of adsorption by up to 0.01 eV (0.5%), a wider cell (where the site was the same) by 0.01 eV (0.6%), and more held layers by 0.07 eV (3.3%), where the percentages are of those energies' mean size.", "method": "Plane-wave PAW DFT in our DFT code. rev-vdW-DF2 made the structures and vibrations, from starts that learned potentials proposed, and r²SCAN+rVV10, optB88-vdW and RPBE are single points on those structures. optB88-vdW is close kin to rev-vdW-DF2, so their agreement shows little. RPBE has no dispersion, so it binds large fragments too weakly, to the slab and to each other. A star marks what is adsorbed. Energies are electronic, with no zero-point energy unless they say so. PET-MAD ran with D3 dispersion. The slab is Ru100, with its lowest 50 atoms held, in a cell of 1.59 nm² by 22.5 Å, with a dipole correction. Its k-mesh is 2×2 shifted for structures and 3×3 shifted for energies, which are extrapolated from a Gaussian smearing of 0.2 eV. Each energy had a search for lower electronic states. rev-vdW-DF2's also tested for a magnet, and the other methods have spin only where it found one. In a bond or a structure the slab's atoms are marked (s) and the layer's (l), and z is from the slab's highest atom under the layer alone. Atoms count as bonded within 1.22 times the sum of their covalent radii plus 0.1 Å, and hollows of different stacking aren't told apart. Wavenumbers are with the slab held still, so by the reduced mass the stretch of a bond to one of its atoms is too low, by up to about half where that atom is much the lighter. The layer is held still too, so the stretch of a heavy atom's bond to one of its light atoms can be several times too low. The layer's copies are spectators, and whatever the equation names is added to them. Every structure has that same count, which stay whole on the slab but are arranged anew, and its energy is taken against the layer alone, as its own search arranged it, which needn't be the lowest way. What is added can squeeze the spectators into the rest of a small cell, which can cost more than on a wide face at this coverage. Only a metal atom that is added, bare or in a complex, may bond to spectators, and not if one of its ligands is their like. Any other bond to one counts as another species, and so as another step. Whether such a layer would form, or last at a process's temperature, isn't tested here. Each reactant and product is at its lowest found, in a cell of its own with the whole layer.", "the_layer_alone_in_rev-vdW-DF2": {"copies_by_their_bonds": {"C to 1 Ru (×5)": 2, "C to 1 Ru (×4); C to 2 Ru": 1}}, "search": "The learned potential PET-MAD began 18 scans and 40 guesses with the bonds half made, tried tops in 112 further arrangements of the spectators, and refined the lowest. DFT tried 3 of its lowest paths, and a lower one may exist. Moves between sites, of the spectators too, are taken to be faster than the step.", "known_errors": ["Against 15 barriers of small molecules on Ru, Rh, Ir and NiAl, derived from measurements (three are those of functionals that match molecular beams, one of them RPBE), the mean absolute error was 0.41 eV (46% of the mean size) in rev-vdW-DF2, 0.50 (55%) in r²SCAN+rVV10, 0.35 (39%) in optB88-vdW and 0.16 (18%) in RPBE. On average rev-vdW-DF2 put the 7 from the gas 0.56 eV (77%) too low, the 5 splittings on the surface 0.29 eV (31%) too low and the 3 recombinations 0.28 eV (22%) too high. In rev-vdW-DF2, 29 differences between them of over 0.2 eV (0.87 on average) were 58% off, and 86% had the right sign. So rev-vdW-DF2 missed our pass mark (0.2 eV and 25%, with differences under 50% off and 85% right in sign). RPBE met it. Trends between faces are barely tested. No measured case had a halogen, a precursor or a large ligand, or was on Mo or a silicide.", "That check is of clean faces. Among spectators only two values were checked, water's binding among O on Ru and CO's barrier to burning among O on Rh (with 0.44 of a layer, against the measured 0.5), and the mean absolute error was 0.18 eV (20% of the mean size) in rev-vdW-DF2, 0.33 (37%) in r²SCAN+rVV10, 0.18 (21%) in optB88-vdW and 0.27 (30%) in RPBE. These are too few for a pass.", "A lower arrangement may exist. A fragment that is no step's reactant has seldom had such a start.", "Of 161 random states and tops on covered faces, a search twice as long from another seed found one lower by over 0.1 eV for 29 (18%), by 1.12 eV at most, and only a higher one for 25. It found one for 1 of the 2 that had none.", "In 14 random cases with no spin in the narrower cells, VASP's r²SCAN+rVV10 gave the saddles' heights over their two ends within 0.008 eV of this program's on average (1.0% of their mean size), and 0.04 eV at worst."], "outcome": "The top is a saddle that was converged on DFT's forces, with a negative curvature along its mode. DFT relaxations from its two sides gave the structures before and after it. Those could stop at 0.05 eV/Å, so either may be a shelf and no true minimum.", "top_above_the_reactants_eV": {"covered": {"rev-vdW-DF2": 1.05, "r²SCAN+rVV10": 1.08, "optB88-vdW": 1.09, "RPBE": 1.15, "range": "0.10 eV, 9% of their mean size (0.04 eV without RPBE)"}, "clean": {"rev-vdW-DF2": 1.21, "r²SCAN+rVV10": 1.24, "optB88-vdW": 1.27, "RPBE": 1.36}}, "top_above_the_free_molecule_eV": {"covered": {"rev-vdW-DF2": 0.2, "r²SCAN+rVV10": 0.16, "optB88-vdW": 0.24, "RPBE": 0.87, "range": "0.71 eV, 193% of their mean size (0.08 eV without RPBE)", "signs": "agree"}, "clean": {"rev-vdW-DF2": 0.03, "r²SCAN+rVV10": -0.06, "optB88-vdW": 0.1, "RPBE": 0.72}}, "top_above_the_products_eV": {"covered": {"rev-vdW-DF2": 1.43, "r²SCAN+rVV10": 1.54, "optB88-vdW": 1.39, "RPBE": 1.29, "range": "0.25 eV, 18% of their mean size (0.15 eV without RPBE)"}, "clean": {"rev-vdW-DF2": 1.39, "r²SCAN+rVV10": 1.48, "optB88-vdW": 1.39, "RPBE": 1.38}}, "reaction_energy_eV": {"covered": {"rev-vdW-DF2": -0.39, "r²SCAN+rVV10": -0.46, "optB88-vdW": -0.31, "RPBE": -0.14, "range": "0.32 eV, 98% of their mean size (0.15 eV without RPBE)", "signs": "agree"}, "clean": {"rev-vdW-DF2": -0.18, "r²SCAN+rVV10": -0.24, "optB88-vdW": -0.12, "RPBE": -0.01}}, "rise_of_the_top_from_the_clean_face_eV": {"rev-vdW-DF2": 0.18, "r²SCAN+rVV10": 0.22, "optB88-vdW": 0.14, "RPBE": 0.14, "range": "0.08 eV, 47% of their mean size (0.08 eV without RPBE)", "signs": "agree"}, "rates": {"about": "By transition-state theory, at kT/h over the highest in free energy of the top and the two sides, with no tunnelling, diffusion or count of equivalent paths. Where two fragments meet, a constant is per site, and is to be multiplied by both coverages. The adsorbate's atoms vibrate harmonically on a rigid slab, with imaginary modes and those under 50 cm⁻¹ raised to that, which understates the entropy of what is loosely bound. They leave out the layer's own vibrations and the entropy of its arrangements.", "°C": [200, 300, 400], "forward": {"rev-vdW-DF2_zero_point_change_to_the_top_eV": -0.25, "rev-vdW-DF2_prefactor_over_the_top_at_300_°C_per_s": "2.7e+12", "log10_rate_constant_per_s": {"rev-vdW-DF2": [3.9, 5.4, 6.5], "r²SCAN+rVV10": [3.5, 5.1, 6.3], "optB88-vdW": [3.4, 5.1, 6.2], "RPBE": [2.8, 4.5, 5.8], "range": [1.1, 0.9, 0.7], "range_without_RPBE": [0.5, 0.3, 0.3]}}, "backward": {"rev-vdW-DF2_zero_point_change_to_the_top_eV": -0.1, "rev-vdW-DF2_prefactor_over_the_top_at_300_°C_per_s": "3.8e+13", "log10_rate_constant_per_s": {"rev-vdW-DF2": [-0.7, 1.9, 3.7], "r²SCAN+rVV10": [-1.9, 0.9, 2.9], "optB88-vdW": [-0.3, 2.2, 4.0], "RPBE": [0.8, 3.2, 4.8], "range": [2.7, 2.3, 1.9], "range_without_RPBE": [1.6, 1.3, 1.1]}}, "from_the_gas": {"about": "Of an ideal gas that is trapped at every collision, and then either leaves or takes this step, on 15 sites a nm². It assumes a free way to where the path begins, which may be a ready hole in the layer, so the real chance may be orders of magnitude lower.", "collisions_per_site_and_s_at_10_Pa": [20000.0, 18000.0, 16000.0], "log10_chance_per_collision_if_the_way_in_is_free": {"rev-vdW-DF2": [-3.4, -3.2, -3.0], "r²SCAN+rVV10": [-2.9, -2.8, -2.7], "optB88-vdW": [-3.8, -3.5, -3.3], "RPBE": [-10.5, -9.0, -8.0], "range": [7.6, 6.2, 5.3], "range_without_RPBE": [0.9, 0.7, 0.6]}}}, "in_rev-vdW-DF2": {"apart": {"NH3*": "N to 1 Ru", "H*": "H to 3 Ru", "NH2*": "N to 2 Ru"}, "along_the_path": {"before": {"eV_against_the_top_on_the_structures_mesh": -1.05, "parting_N1–H4_Å": 1.03, "bonded": "N to 1 Ru"}, "top": {"eV_against_the_top_on_the_structures_mesh": 0.0, "parting_N1–H4_Å": 1.54, "bonded": "N to 1 Ru; H to 2 Ru"}, "after": {"eV_against_the_top_on_the_structures_mesh": -1.27, "parting_N1–H4_Å": 2.49, "bonded": "N to 2 Ru; H to 3 Ru"}}, "at_the_top": {"bonds_to_the_slab_Å": {"N1–Ru(s)": [2.07], "H4–Ru(s)": [1.93, 1.96]}, "own_bonds_Å": {"N1–H2": 1.02, "N1–H3": 1.02}, "bader_charge_e": -0.29, "bader_charges_e": {"N1": -1.01, "H2": 0.34, "H3": 0.36, "H4": 0.01}, "work_function_eV": {"the_layer_alone": 3.84, "with_it": 3.68}, "wavenumbers_cm-1": "1159i 112 153 403 426 506 610 764 871 1448 3340 3459", "to_the_nearest_spectators_Å": ["H2–H(l) 2.54", "H2–H(l) 2.68", "H4–H(l) 3.32"], "structure_Å": "N1 0.00 0.00 1.93; H2 -0.84 0.03 2.52; H3 0.85 -0.02 2.50; H4 0.02 -1.37 1.22; Ru(s) 0.03 0.60 -0.05; Ru(s) -1.31 -1.77 -0.12; Ru(s) 1.40 -1.78 -0.10; H(l) -1.96 2.31 2.51; H(l) -3.49 0.34 2.30; H(l) -2.06 -3.60 2.55"}}, "notes": ["Some of the clean face's values are from a cell of another width."], "doubts": ["The barrier to getting through the layer from the gas has no estimate here, and may be what limits this step."], "run_times": ["a search for a fragment's layers with the learned potential PET-MAD (217 atoms): 6,153 s on 16 vCPUs (AMD EPYC).", "anneals by molecular dynamics, and relaxations with a learned potential, and not DFT (139 atoms): 61 s on one shared H100.", "relaxations with a learned potential, and not DFT (139 atoms): 2 s on one shared H100.", "rev-vdW-DF2 relaxation of a slab in our DFT code, 4 runs (139 atoms): 289 to 749 s each on 16 vCPUs (AMD EPYC).", "rev-vdW-DF2 single point on a slab in our DFT code, with a search for lower electronic states, 4 runs (139 to 143 atoms): 71 to 1,580 s each on 16 vCPUs (AMD EPYC, Intel Xeon).", "a search for a fragment's poses with the learned potential PET-MAD (104 atoms): 155 s on 16 vCPUs (Intel Xeon).", "a search for a step's saddles with the learned potential PET-MAD, 2 runs (104 to 143 atoms): 928 to 1,981 s each on 16 vCPUs (AMD EPYC, Intel Xeon).", "a search for a fragment's poses among spectators with the learned potential PET-MAD (143 atoms): 385 s on 16 vCPUs (AMD EPYC).", "rev-vdW-DF2 search for a saddle and its ends in our DFT code, with the learned potential PET-MAD choosing the steps (143 atoms): 3,253 s on 16 vCPUs (Intel Xeon).", "r²SCAN+rVV10 single point on a slab in our DFT code, with a search for lower electronic states, 2 runs (139 to 143 atoms): 377 to 395 s each on 16 vCPUs (AMD EPYC).", "optB88-vdW single point on a slab in our DFT code, with a search for lower electronic states, 2 runs (139 to 143 atoms): 130 to 137 s each on 16 vCPUs (AMD EPYC, Intel Xeon).", "RPBE single point on a slab in our DFT code, with a search for lower electronic states, 2 runs (139 to 143 atoms): 64 to 180 s each on 16 vCPUs (AMD EPYC, Intel Xeon).", "rev-vdW-DF2 force constants of an adsorbate by finite differences in our DFT code (143 atoms): 2,631 s on 16 vCPUs (Intel Xeon)."]}